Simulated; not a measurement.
{"formula": "Cu2HgGeSe2S2", "space_group": "C2", "property": "phonon spectrum", "method": {"name": "harmonic phonons by finite displacements in r²SCAN", "program": "The DFT code for the forces and phonopy 4.13 for the dynamical matrices, with our own scripts for the force constants, their interpolation and the sums", "known_error": "In our tests on crystals that r²SCAN makes metals without moments, the entropy at 298 K was typically 2% from the measured one and at worst 13% too low (13 crystals), the highest optical frequency at Γ, without any longitudinal shift, typically 4% and at worst 14% (14), and the zone's boundary wasn't tested. Those tests had phonopy's usual interpolation, and not this one, which hasn't been tested against measurement. It's least sure for the softest sound waves, which it can make too stiff or too soft, and so for the displacements, above all in layers, chains or molecules."}, "notes": ["The force constants are from frozen waves at 6 distinct wavevectors, on a superlattice that is at least 11 Å across.", "The electrons are smeared by 0.15 eV, which weakens any anomaly that comes from the Fermi surface.", "The sums over the modes are given whether or not the crystal survives to each temperature, and leave out anharmonicity, thermal expansion and the electrons' part.", "The k-points can move a metal's low modes far: in our tests a denser mesh raised one by half in one metal, and made a large imaginary one real in another.", "An instability that the Fermi surface causes between the calculated wavevectors could be missed, as could a weak one to a uniform strain.", "The Debye temperature is that of a Debye spectrum with the same mean frequency, and can lie far from the usual one, which rests on the sound waves.", "Wavevectors q are in the reciprocal axes of the conventional cell.", "The values leave out spin–orbit coupling.", "The remaining notes are on the crystal's structure and ground state.", "The ground state's two gaps alone don't show whether spin–orbit coupling has inverted the bands.", "r²SCAN puts Cu's and Ag's filled d levels too high, so such a compound's gap is typically 0.6 to 1.1 eV too narrow, and can close."], "caution": "Some of these results are doubtful; see the notes after them.", "values": {"has_imaginary_modes": false, "highest_frequency_cm-1": 361, "optical_frequencies_at_gamma_cm-1": [40, 41, 51, 71, 98, 99, 125, 134, 145, 170, 175, 178, 185, 223, 250, 260, 261, 270, 283, 331, 352], "frequencies_at_zone_boundary_cm-1": {"q = (1, 0, 0)": [33, 33, 41, 55, 56, 68, 87, 88, 113, 118, 144, 146, 165, 166, 178, 182, 223, 244, 260, 267, 280, 283, 334, 361], "q = (1, 0, 1/2)": [35, 41, 48, 63, 63, 77, 86, 88, 116, 124, 138, 139, 162, 168, 176, 183, 219, 252, 258, 263, 283, 283, 338, 358], "q = (1/2, 1/2, 1/2)": [35, 36, 38, 48, 56, 66, 81, 86, 123, 126, 133, 155, 159, 167, 178, 181, 225, 247, 258, 264, 280, 287, 332, 358], "q = (1/2, 1/2, 0)": [35, 41, 46, 60, 67, 75, 86, 94, 112, 125, 130, 146, 166, 168, 176, 181, 222, 247, 257, 270, 275, 286, 341, 355], "q = (0, 0, 1/2)": [36, 41, 45, 57, 71, 76, 90, 93, 105, 120, 137, 150, 156, 162, 182, 190, 221, 244, 253, 268, 285, 287, 336, 354]}, "dispersion_cm-1": {"(ζ, 0, 0)": {"ζ = 0": [0, 0, 0, 40, 41, 51, 71, 98, 99, 125, 134, 145, 170, 175, 178, 185, 223, 250, 260, 261, 270, 283, 331, 352], "ζ = 1/4*": [16, 17, 28, 41, 42, 54, 70, 97, 98, 126, 136, 145, 169, 174, 179, 183, 223, 251, 258, 263, 270, 284, 331, 353], "ζ = 1/2*": [27, 28, 40, 46, 47, 68, 70, 93, 96, 128, 139, 146, 167, 171, 180, 181, 222, 250, 258, 266, 272, 285, 333, 356], "ζ = 3/4*": [31, 32, 41, 53, 53, 67, 86, 90, 100, 126, 143, 146, 165, 168, 178, 182, 223, 246, 259, 267, 277, 284, 334, 360], "ζ = 1": [33, 33, 41, 55, 56, 68, 87, 88, 113, 118, 144, 146, 165, 166, 178, 182, 223, 244, 260, 267, 280, 283, 334, 361]}, "(0, ζ, 0)": {"ζ = 0": [0, 0, 0, 40, 41, 51, 71, 98, 99, 125, 134, 145, 170, 175, 178, 185, 223, 250, 260, 261, 270, 283, 331, 352], "ζ = 1/4*": [28, 32, 42, 46, 59, 62, 74, 96, 97, 126, 134, 145, 170, 175, 178, 179, 222, 247, 263, 263, 272, 285, 335, 352], "ζ = 1/2*": [35, 43, 46, 61, 69, 74, 89, 91, 107, 127, 131, 146, 167, 168, 175, 180, 222, 245, 262, 267, 276, 286, 341, 354], "ζ = 3/4*": [37, 40, 42, 59, 62, 69, 88, 88, 117, 122, 138, 146, 165, 167, 175, 181, 223, 244, 260, 268, 278, 284, 339, 358], "ζ = 1": [33, 33, 41, 55, 56, 68, 87, 88, 113, 118, 144, 146, 165, 166, 178, 182, 223, 244, 260, 267, 280, 283, 334, 361]}, "(0, 0, ζ)": {"ζ = 0": [0, 0, 0, 40, 41, 51, 71, 98, 99, 125, 134, 145, 170, 175, 178, 185, 223, 250, 260, 261, 270, 283, 331, 352], "ζ = 1/8*": [17, 20, 30, 42, 44, 54, 71, 97, 99, 126, 134, 145, 169, 174, 178, 186, 222, 251, 260, 263, 270, 284, 332, 352], "ζ = 1/4*": [28, 33, 41, 48, 57, 70, 73, 95, 98, 127, 135, 147, 164, 169, 179, 188, 221, 246, 258, 269, 274, 285, 333, 353], "ζ = 3/8*": [34, 39, 44, 55, 67, 74, 91, 94, 95, 125, 136, 148, 160, 164, 181, 190, 222, 243, 255, 269, 283, 286, 335, 353], "ζ = 1/2": [36, 41, 45, 57, 71, 76, 90, 93, 105, 120, 137, 150, 156, 162, 182, 190, 221, 244, 253, 268, 285, 287, 336, 354]}}, "density_of_states": {"bin_width_cm-1": 20, "percent_of_modes": [0, 8, 10, 8, 8, 3, 9, 5, 12, 4, 0, 4, 8, 8, 5, 0, 4, 4, 0]}, "mean_frequency_cm-1": 164, "mean_frequency_by_element_cm-1": {"Cu": 114, "Hg": 58, "Ge": 194, "Se": 155, "S": 261}, "debye_temperature_of_the_mean_frequency_K": 314, "widest_gap_cm-1": 44, "branch_groups": [{"branches": 16, "range_cm-1": [0, 190], "kinetic_energy_percent": {"Cu": 35, "Se": 31, "Hg": 18}}, {"branches": 1, "range_cm-1": [219, 225], "kinetic_energy_percent": {"Se": 52, "Ge": 29, "S": 16}}, {"branches": 5, "range_cm-1": [243, 287], "kinetic_energy_percent": {"S": 69, "Ge": 13, "Se": 10}}, {"branches": 1, "range_cm-1": [331, 341], "kinetic_energy_percent": {"S": 79, "Ge": 20}}, {"branches": 1, "range_cm-1": [352, 361], "kinetic_energy_percent": {"S": 71, "Ge": 29}}], "zero_point_energy_meV_per_atom": 30.4, "vibrational_free_energy_meV_per_atom": {"50 K": 29, "100 K": 24, "200 K": 1, "298 K": -32, "600 K": -177, "1000 K": -429}, "vibrational_entropy_J_per_K_mol_atoms": {"50 K": 6.2, "100 K": 14.8, "200 K": 28.1, "298 K": 37.1, "600 K": 53.9, "1000 K": 66.5}, "isochoric_heat_capacity_J_per_K_mol_atoms": {"50 K": 8.9, "100 K": 16.0, "200 K": 21.7, "298 K": 23.3, "600 K": 24.5, "1000 K": 24.8}, "isochoric_specific_heat_at_298_K_J_per_g_K": 0.3, "mean_on_site_force_constant_N_per_m": {"Cu": 60, "Hg": 64, "Ge": 200, "Se": 128, "S": 140}, "rms_displacement_along_one_axis_at_298_K_Å": {"Cu": 0.134, "Hg": 0.146, "Ge": 0.092, "Se": 0.102, "S": 0.102}, "rms_displacement_along_one_axis_at_0_K_Å": {"Cu": 0.054, "Hg": 0.044, "Ge": 0.041, "Se": 0.043, "S": 0.051}, "rms_displacement_by_axis_at_298_K_Å": {"Cu": {"a": 0.134, "b": 0.131, "c": 0.132}, "Hg": {"a": 0.147, "b": 0.143, "c": 0.143}, "Ge": {"a": 0.091, "b": 0.093, "c": 0.093}, "Se": {"a": 0.107, "b": 0.103, "c": 0.101}, "S": {"a": 0.097, "b": 0.101, "c": 0.102}}}, "structure": {"cell": {"a": 12.11, "b": 5.64, "c": 5.656, "beta": 117.1}, "sites": [["Cu", "4c", 0.2505, 0, 0.2803], ["Hg", "2a", 0, 0.5024, 0], ["Ge", "2b", 0, 0.0176, 0.5], ["Se", "4c", 0.1398, 0.7805, 0.8652], ["S", "4c", 0.1323, 0.234, 0.4036]], "relaxed_in": "r²SCAN", "starting_structure": "a calculated one from the Open Quantum Materials Database"}, "ground_state": {"method": "r²SCAN", "program": "dft", "energy_above_hull_meV_per_atom": 19, "magnetic_order": "none"}, "notes_on_the_results": {"notes": ["For the interpolation, each force constant is shared among its pair's periodic images, with weights that fall as the seventh power of their distance, and the shares are then adjusted to meet Born and Huang's conditions of rotational invariance and zero stress. That leaves the modes at the superlattice's own wavevectors as they were calculated.", "The zone's boundary is listed only where a wave doubles the cell. The softest mode there has 79% of its kinetic energy on Hg, and moves the atoms mostly along c. Hg moves furthest.", "It's calculated as a metal, without LO–TO splitting, so if the real crystal has a gap, the top of each band of modes may be too low.", "The dispersion's lines are in the reciprocal axes of the conventional cell, and run from Γ up to the wave that doubles the primitive cell. A point with * is interpolated, which is least sure for the lowest branches, and can make a real mode imaginary, or an imaginary one real."]}, "run_times": {"this_property": ["r²SCAN single point, 114 runs: from 26 s (8 atoms, 600 k-points) to 2.0 min (16 atoms, 300 k-points) on 16 vCPUs (AMD EPYC), summing to 1.9 h.", "phonopy, phonon spectrum and thermal properties from given force constants (8 atoms): 1 s on 4 vCPUs (Intel Xeon).", "phonopy, phonon spectrum and thermal properties from given force constants (8 atoms): 2 s on 1 vCPU (Intel Xeon).", "phonopy, phonon density of states from given force constants (8 atoms): 1 s on 1 vCPU (Intel Xeon).", "phonopy, phonon dispersion from given force constants (8 atoms): 1 s on 1 vCPU (Intel Xeon).", "Together these used 30 vCPU-hours."]}}